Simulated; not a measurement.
{"formula": "Ba3Sr3Ag2In", "space_group": "P-62m", "property": "electric field gradients and quadrupole couplings", "method": {"name": "r²SCAN", "program": "dft", "known_error": "These runs use the DFT code's usual PAW data, as the ground state did."}, "notes": ["The gradients are for atoms at rest. Vzz is the tensor's principal value of largest size. A coupling is the size of eQVzz/h, for the isotope's tabulated quadrupole moment Q (Stone, IAEA, INDC(NDS)-0833, 2021).", "Spin–orbit coupling is left out, which can move the gradients at and beside In. In our tests it moved some heavy elements' by next to nothing, and Bi's in Bi₂Se₃ by over half.", "The gradients are those of the magnetic state, whose order, uneven filling of the orbitals or slight distortion can give a site a gradient or an asymmetry that the structure's symmetry forbids. Where it makes a site's atoms differ, the largest is given. An NQR line leaves out the hyperfine field of that order, which would split it."], "caution": "Some of these results are doubtful; see the notes after them.", "values": {"sites": {"Ba": {"Vzz_1e21_V_per_m2": 2.11, "asymmetry": 0.68, "isotope": "137Ba", "quadrupole_coupling_size_MHz": 12.1, "highest_NQR_line_MHz": 6.48}, "Sr": {"Vzz_1e21_V_per_m2": 1.79, "asymmetry": 0.37, "isotope": "87Sr", "quadrupole_coupling_size_MHz": 13.2, "highest_NQR_line_MHz": 2.17}, "Ag": {"Vzz_1e21_V_per_m2": -0.88, "asymmetry": 0.0}, "In": {"Vzz_1e21_V_per_m2": -8.32, "asymmetry": 0.0, "Vzz_axis": "along c", "isotope": "115In", "quadrupole_coupling_size_MHz": 155, "highest_NQR_line_MHz": 25.9}}}, "structure": {"cell": {"a": 8.823, "c": 5.507}, "sites": [["Ba", "3f", 0.4084, 0, 0], ["Sr", "3g", 0.7413, 0, 0.5], ["Ag", "2d", "1/3", "2/3", 0.5], ["In", "1a", 0, 0, 0]], "relaxed_in": "r²SCAN", "starting_structure": "a calculated one from the Alexandria database"}, "ground_state": {"method": "r²SCAN", "program": "dft", "energy_above_hull_meV_per_atom": null, "magnetic_order": "ferromagnetic", "kind_of_order_is_decided_in_this_method": false}, "notes_on_the_results": {"notes": ["By Löwdin's projections in the DFT code, In's p orbital along the axis of Vzz holds 0.97 electrons, and the two across it 0.84 each on average. These counts move charge from anions to cations, so they compare only between sites with like neighbours, and to about 0.03 electron. In our tests an imbalance of under 0.2 electron followed the gradient poorly.", "At Ba, Sr and Ag, a coarser mesh of k-points may change the gradient by up to a quarter, or by 0.04 × 10²¹ V/m² where it is small.", "The remaining notes are on the crystal's structure and ground state.", "The magnetic order is undecided, since the lowest states are too close to rank with confidence. DFT often gives a metal weak moments that the real one lacks, so this one's may not be real.", "We don't give the energy above the hull, which is in doubt."]}, "run_times": {"this_property": ["r²SCAN single point with electric field gradients (9 atoms, 1,500 k-points, spin-polarised): 4.8 min on 16 vCPUs (Intel Xeon).", "r²SCAN single point with electric field gradients on a coarser k-mesh as a check (9 atoms, 768 k-points, spin-polarised): 14 min on 4 vCPUs (Intel Xeon).", "r²SCAN single point, 2 runs (9 atoms, 324 k-points, spin-polarised): 79 to 96 s each on 16 vCPUs (Intel Xeon).", "Together these used 3.0 vCPU-hours."]}}